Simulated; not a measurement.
{"film": "amorphous In–Ga–Zn oxide (In:Ga:Zn = 10:1:1)", "atoms_in_a_cell": {"In": 60, "Ga": 6, "Zn": 6, "O": 105}, "method": "Plane-wave PAW calculations in our DFT code, on periodic amorphous cells of about 72 metal atoms, which a learned potential quenched and r²SCAN relaxed. The other methods are single points there, and the nuclei are at rest. DD-PBE0 has 1/ε∞ of exact exchange, and HISS is a double range-separated hybrid. DD-RSH-CAM has Thomas and Fermi's range here, counting the d shells, which isn't fitted to ε(q) as the published method's is. In the gaps that share is 0.25 and that range 1.27 Å⁻¹, while for ε∞ DD-PBE0's share is 1.11 over r²SCAN's ε∞ of the cell. The structures are from the one k-point (¼, ¼, ¼), and the levels and masses from a 2×2×2 mesh that includes Γ. Permittivities are by perturbation theory, with the field on a shifted 2×2×2 mesh. The middle of the smooth cutoff is at 540 eV, or 510 in the hybrids and 570 in TASK, and the ageing's trials were at 330.", "film's_making": "The film is modelled by 7 cubic, periodic and stoichiometric cells of 177 atoms, with no surface and no hydrogen of their own. A learned potential cooled each from a melt, at 30 K/ps from 1,900 to 700 K, at no pressure. Most compositions were cooled more slowly, but those like this one then tend to crystallise. 1 more of this film's cells was dropped for beginning to crystallise. r²SCAN relaxed the cells to zero pressure, though a cube keeps a shear stress of about 1 GPa, and aged them: it put a vacancy (neutral, and +2) or a proton at each O, or a hydride beside each metal atom, relaxed, undid that and relaxed again, and kept any form that was over 0.04 eV lower with no O–O or metal–metal bond. A wider search can still find lower ones. A sputtered or ALD film isn't made so, and its structure may differ.", "definitions": "The gap is from the highest filled level to the lowest empty one. The former is a localised tail state, so it isn't a Tauc gap. An edge's zero is the electrostatic potential within 0.5 Å of the O nuclei, less the free atom's, as a mean. It depends on the PAW datasets, so only changes between films in one method mean anything. Those aren't band offsets, since the zero moves with O's neighbours, as a core level does. The mass is the mean of three at the conduction band's minimum, with no carriers. The ions' part is harmonic and at fixed strain, and one soft mode can raise it greatly, so a film's is its cells' median. A metal atom is bonded to each O within 2.65 Å for In, 2.4 for Ga and 2.5 for Zn. The number of atoms that a state is spread over is the inverse of the sum of their shares' squares. Bragg strength is the mean of the three largest |⟨exp(ik·r)⟩|², and crystal-like atoms are counted by Steinhardt's q₆, each for the more ordered of the cations and the anions. A cell that passed 0.35 or 25% was dropped.", "known_errors": "In one cell of InGaZnO₄, Γ alone gave gaps within 0.05 eV (1.1%) of this mesh's in r²SCAN, TASK, HSE06, PBE0, DD-RSH-CAM and G₀W₀, and finer meshes raised r²SCAN's ε∞ by 0.4%. G₀W₀'s gap there, at Γ, was 21% wider from HSE06 than from r²SCAN. Before any ageing, eight cells of InGaZnO₄ that were three times as large had mean gaps at Γ 11 ± 4% narrower in r²SCAN and 7 ± 2% in HSE06 than eight of this size (with standard errors). So the gap isn't converged in size, probably since a larger cell holds a deeper tail state. In r²SCAN those cells were 1.3 ± 0.8% denser, and their mean bonds 0.1 to 0.2% longer. For ten cells drawn at random across the films, r²SCAN in VASP (at 600 eV, with its own PAW datasets) gave gaps at Γ 1.2 to 2.7% narrower than our DFT code's, and pressures of 0.8 to 1.1 GPa, which our DFT code's stiffnesses turn into 0.8 to 1.2% more volume. With harder datasets, at 750 eV and Γ alone, one of them had −0.6 GPa.", "lab_check": "Against measured films, r²SCAN's densities of InGaZnO₄, In₂O₃ and Ga₂O₃ were 2.3% off and the peaks of six bond lengths 0.9% (root mean squares), within our bars of 5 and 2%. Ten measured gaps, of eight compositions from In:Ga:Zn 1:0:1 to Ga₂O₃, were compared with the nearest of ours. On average HSE06's were 21% too narrow, which misses our bar of 15%, r²SCAN's 56%, TASK's 25% and those of G₀W₀ on r²SCAN 6%, while HISS's were 8% too wide, DD-PBE0's 9% and DD-RSH-CAM's 34%. A measured gap is an extrapolated onset, which leaves out the tail states that set these. HSE06's changes with composition were off by 18% of the measured changes (0.14 eV), within our bar of 50%. With no bar set, for InGaZnO₄ and Ga₂O₃ the root of DD-PBE0's ε∞ was 3 to 5% under the refractive index at 620 to 980 nm, and that ε∞ with the ions' part was 1 and 10% over the static permittivity. The masses and edges weren't checked.", "network_in_r²SCAN": {"percent_of_atoms_by_their_number_of_bonds": {"In": {"4": 2, "5": 47, "6": 49, "7": 2}, "Ga": {"4": 64, "5": 31, "6": 5}, "Zn": {"4": 67, "5": 33}, "O": {"3": 36, "4": 64, "5": 0}}, "bonds'_quartiles_Å": {"In–O": [2.11, 2.161, 2.23], "Ga–O": [1.841, 1.872, 1.916], "Zn–O": [1.95, 2.002, 2.064]}, "percent_of_linked_polyhedra_that_share": {"a corner": 69, "an edge": 31, "a face": 0}, "radius_of_a_cell's_widest_void_to_the_nuclei_Å": 2.5, "Bragg_strength": 0.21, "percent_of_crystal-like_atoms": 5, "mean_Bader_charges_e": {"In": 1.93, "Ga": 1.93, "Zn": 1.3, "O": -1.29}}, "edge_states_in_HSE06": {"highest_filled": {"atoms_that_it_is_spread_over": 14, "percent_on": {"In": 5, "Ga": 0, "Zn": 7, "O": 88}}, "lowest_empty": {"atoms_that_it_is_spread_over": 161, "percent_on": {"In": 42, "Ga": 2, "Zn": 3, "O": 52}}}, "warnings_on_these_values": ["permittivities: soft_polar_mode (in 7 of 7 cells)"], "values": {"gap, in eV": {"mean": {"r²SCAN": 1.03, "TASK": 1.93, "HSE06": 2.05, "HISS": 2.95, "DD-PBE0": 2.74, "DD-RSH-CAM": 3.49, "G₀W₀ on r²SCAN": 2.29}, "standard_deviation_over_cells": {"r²SCAN": 0.09, "TASK": 0.11, "HSE06": 0.06, "HISS": 0.06, "DD-PBE0": 0.07, "DD-RSH-CAM": 0.05, "G₀W₀ on r²SCAN": 0.06}}, "valence edge against a reference at the O atoms, in eV": {"mean": {"r²SCAN": -10.36, "TASK": -10.87, "HSE06": -11.13, "HISS": -12.15, "DD-PBE0": -11.54, "DD-RSH-CAM": -12.33}, "standard_deviation_over_cells": {"r²SCAN": 0.06, "TASK": 0.07, "HSE06": 0.04, "HISS": 0.04, "DD-PBE0": 0.04, "DD-RSH-CAM": 0.05}}, "conduction edge against a reference at the O atoms, in eV": {"mean": {"r²SCAN": -9.32, "TASK": -8.94, "HSE06": -9.08, "HISS": -9.2, "DD-PBE0": -8.8, "DD-RSH-CAM": -8.83}, "standard_deviation_over_cells": {"r²SCAN": 0.03, "TASK": 0.04, "HSE06": 0.03, "HISS": 0.03, "DD-PBE0": 0.04, "DD-RSH-CAM": 0.04}}, "electron's effective mass, in m₀": {"mean": {"r²SCAN": 0.2, "TASK": 0.251, "HSE06": 0.224}, "standard_deviation_over_cells": {"r²SCAN": 0.005, "TASK": 0.005, "HSE06": 0.005}}, "optical permittivity ε∞": {"mean": {"r²SCAN": 4.41, "DD-PBE0": 4.0}, "standard_deviation_over_cells": {"r²SCAN": 0.06, "DD-PBE0": 0.06}}, "ions' part of the static permittivity": {"median": {"r²SCAN": 10.6}, "standard_deviation_over_cells": {"r²SCAN": 0.8}}, "density, in g/cm³": {"mean": {"r²SCAN": 6.57}, "standard_deviation_over_cells": {"r²SCAN": 0.08}}, "mean In–O bond, in Å": {"mean": {"r²SCAN": 2.181}, "standard_deviation_over_cells": {"r²SCAN": 0.003}}, "mean Ga–O bond, in Å": {"mean": {"r²SCAN": 1.891}, "standard_deviation_over_cells": {"r²SCAN": 0.032}}, "mean Zn–O bond, in Å": {"mean": {"r²SCAN": 2.023}, "standard_deviation_over_cells": {"r²SCAN": 0.016}}, "mean number of bonds of In": {"mean": {"r²SCAN": 5.51}, "standard_deviation_over_cells": {"r²SCAN": 0.03}}, "mean number of bonds of Ga": {"mean": {"r²SCAN": 4.4}, "standard_deviation_over_cells": {"r²SCAN": 0.36}}, "mean number of bonds of Zn": {"mean": {"r²SCAN": 4.33}, "standard_deviation_over_cells": {"r²SCAN": 0.17}}, "mean number of bonds of O": {"mean": {"r²SCAN": 3.65}, "standard_deviation_over_cells": {"r²SCAN": 0.04}}}, "ageing_in_r²SCAN": {"trials": 3751, "of_which_lowered_the_cell": 33, "lower_forms_taken": 22, "each_cell's_fall_in_energy_eV": [0.22, 2.61, 0.53, 1.04, 0.51, 0.32, 0.18], "like_trials_afterwards_at_random_sites": 168, "falls_of_over_0.04_eV_in_those": []}, "note_on_the_runs": "A run of the ageing, or of its test, holds dozens to hundreds of relaxations, of which only the longest gives the steps and atoms below. A figure in a warning there is one run's.", "run_times": ["anneals by molecular dynamics, and relaxations with a learned potential, and not DFT, 3 runs (177 atoms): 134 to 1,159 s each on one shared H100.", "r²SCAN relaxation of the atoms and the volume, in our DFT code, 16 runs (177 atoms): 8 to 13 s each on one H200.", "r²SCAN relaxations that age the cell, in our DFT code, 17 runs (176 to 178 atoms): 143 to 1,233 s each on one H200.", "permittivities by perturbation theory, in r²SCAN and then DD-PBE0, in our DFT code, 7 runs (177 atoms): 201 to 218 s each on one H200.", "single points in r²SCAN, TASK, HSE06, HISS, DD-PBE0, DD-RSH-CAM, with the search for lower states, in our DFT code, 7 runs (177 atoms): 203 to 235 s each on one H200.", "G₀W₀ on r²SCAN, in our DFT code, 7 runs (177 atoms): 40 to 49 s each on one H200.", "effective masses by perturbation theory, in r²SCAN, TASK and HSE06, in our DFT code, 7 runs (177 atoms): 24 to 31 s each on one H200.", "r²SCAN relaxations that test the cell's ageing, in our DFT code, 7 runs (176 atoms): 86 to 192 s each on one H200."]}